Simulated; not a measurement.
{"formula": "Na2TlAlO4", "space_group": "I-4", "property": "relaxed structure and formation energy", "method": {"name": "r²SCAN", "program": "dft", "known_error": "On oxides and halides in our tests, it missed measured formation enthalpies by 0.07 eV per atom and volumes by 1% on average. Its competing phases and elements may have used any of our builds. Put on one zero, their energies agreed within 0.13 meV per atom in nine of ten, but about one magnetic run in fifty ended in another state."}, "notes": ["A learned potential took the relaxation's first steps, and DFT finished it. No distortion of lower symmetry was looked for, except any that an order of spins or orbitals brings, so the crystal may be unstable against one.", "The values with spin–orbit coupling rest on a further run, with no atom moved. All the others leave it out.", "The hull is built from a list of measured and predicted phases of these elements, in the same method. Most of those were relaxed by a learned potential and then loosely by DFT, which in a few left the potential's cell as it was.", "Without spin–orbit coupling, which lowers free atoms of Tl, Pb, Bi and Po, the cohesive energy is too high.", "A label such as Na1 counts that element's sites, in the structure's order.", "The formation energy is relative to bcc Na, hcp Tl, fcc Al and O₂ molecules.", "Our list of phases has no other structure of this formula, so none was compared.", "The gap in r²SCAN is typically 20 to 30% too narrow, by our tests."], "values": {"formation_energy_eV_per_atom": -1.924, "energy_above_hull_meV_per_atom": 89, "cohesive_energy_eV_per_atom": 4.32, "band_gap_eV": 2.01, "gap_is_direct": false, "least_direct_gap_eV": 2.36, "density_g_per_cm3": 4.96, "volume_Å3_per_atom": 14.29, "magnetic_order": "none", "formation_energy_with_spin_orbit_eV_per_atom": -1.918, "band_gap_with_spin_orbit_eV": 2.01, "least_direct_gap_with_spin_orbit_eV": 2.37, "dimensions_of_bonding": 3, "is_polar": false, "nearest_neighbours_Å": {"Al–O": 1.77, "Tl–O": 2.15, "Na–O": 2.27}, "neighbours": {"Na1": "4 O at 2.27 Å [NaO₄ tetrahedron, angles 106 to 117°]", "Na2": "4 O at 2.36 Å [NaO₄, with angles of 99 and 134°]", "Tl": "4 O at 2.15 Å [TlO₄ tetrahedron]", "Al": "4 O at 1.77 Å [AlO₄ tetrahedron, angles 106 to 117°]", "O": "1 Al at 1.77 Å, 1 Tl at 2.15 Å and 2 Na at 2.27 and 2.36 Å"}, "shortest_distances_of_other_pairs_Å": {"Na–Na": 3.35, "Na–Tl": 3.35, "Na–Al": 3.35, "Tl–Al": 3.35}, "lowest_mixture_of_other_formulas": [{"formula": "NaAlO2", "space_group": "Pna2_1", "share_of_atoms": 0.5, "formation_energy_eV_per_atom": -2.814, "structure_is_from": "the Materials Project"}, {"formula": "NaTlO2", "space_group": "R-3m", "share_of_atoms": 0.5, "formation_energy_eV_per_atom": -1.212, "structure_is_from": "the Materials Project"}], "energy_above_that_mixture_meV_per_atom": 89}, "structure": {"cell": {"a": 5.2, "c": 8.458}, "sites": [["Na", "2a", 0, 0, 0], ["Na", "2c", 0, 0.5, 0.25], ["Tl", "2b", 0, 0, 0.5], ["Al", "2d", 0, 0.5, 0.75], ["O", "8g", 0.1949, 0.285, 0.6397]], "relaxed_in": "r²SCAN", "before_relaxation": {"source": "a calculated one from the Alexandria database", "space_group": "I-4", "cell": {"a": 5.23, "c": 8.743}, "sites": [["Na", "2a", 0, 0, 0], ["Na", "2c", 0, 0.5, 0.25], ["Tl", "2b", 0, 0, 0.5], ["Al", "2d", 0, 0.5, 0.75], ["O", "8g", 0.1936, 0.2848, 0.6404]]}}, "notes_on_the_results": {"notes": ["Through its 4 O, each Na shares corners with 4 Na (Na–O–Na 93°), 4 Tl and 4 Al. Through its 4 O, Tl shares corners with 8 Na and 4 Al. Through its 4 O, Al shares corners with 8 Na and 4 Tl.", "No moments survive from a start with parallel spins.", "The band gap is indirect, from the zone-boundary point k = (0.5, 0.5, 0) to Γ. The least direct gap lies at Γ. Here k is in the reciprocal axes of the conventional cell."]}, "run_times": {"relaxation_and_ground_state": ["The learned potential PET-MAD, first guess at the structure, which DFT may not use (8 atoms): 14 s on 4 vCPUs (AMD EPYC).", "r²SCAN single point, 3 runs (8 atoms): from 6 s (4×4×4 k-mesh) to 13 s (300 k-points) on 4 vCPUs (Intel Xeon), summing to 27 s.", "r²SCAN relaxation (8 atoms, 75 k-points, 3 steps): 11 s on 4 vCPUs (Intel Xeon).", "r²SCAN single point with band energies, 2 runs (8 atoms, 75 k-points): 6 s (bands at 8 k-points) and 17 s (bands at 81 k-points) on 4 vCPUs (Intel Xeon).", "r²SCAN+SOC single point with band energies (8 atoms, 4×4×4 k-mesh, bands at 10 k-points): 12 s on 4 vCPUs (Intel Xeon).", "Together these used 5.8 vCPU-minutes."]}}